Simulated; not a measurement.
{"formula": "Zr4SnN2S", "space_group": "P-6m2", "property": "plasma frequency and Fermi velocity", "method": {"name": "r²SCAN", "program": "The DFT code and BoltzTraP2 26.3.1", "known_error": "In our tests on 28 metals, its plasma frequencies missed the measured ones by 13% in the median and were mostly too high, most of all in the magnets Fe and FeSn, at 1.7 and 2.6 times the measured."}, "notes": ["BoltzTraP2 interpolated the bands from 300 irreducible k-points. The sums over the Fermi surface are at 300 K, without spin–orbit coupling. The plasma frequency is Drude's, unscreened. All electrons are taken to have one mean free path λ, which isn't calculated. Correlations that make electrons heavier are left out."], "structure": {"cell": {"a": 3.367, "c": 13.187}, "sites": [["Zr", "2g", 0, 0, 0.3619], ["Zr", "2h", "1/3", "2/3", 0.1801], ["Sn", "1a", 0, 0, 0], ["N", "2i", "2/3", "1/3", 0.2702], ["S", "1d", "1/3", "2/3", 0.5]], "relaxed_in": "r²SCAN", "starting_structure": "a calculated one from the Open Quantum Materials Database"}, "values": {"plasma_frequency_eV": 4.98, "rms_fermi_velocity_1e5_m_per_s": 5.46, "resistivity_times_mean_free_path_1e-16_ohm_m2": 12.2, "lowest_plasma_frequency_eV": 2.99, "highest_plasma_frequency_eV": 5.73, "resistivity_times_mean_free_path_along_best_axis_1e-16_ohm_m2": 9.38, "resistivity_times_mean_free_path_along_worst_axis_1e-16_ohm_m2": 29.8}, "ground_state": {"method": "r²SCAN", "program": "dft", "energy_above_hull_meV_per_atom": 85, "magnetic_order": "none"}, "notes_on_the_results": {"notes": ["The plasma frequency is 5.73 eV in the ab plane and 2.99 along c, with a root mean square of 4.98. On their own k-mesh, these sums have 0.52 states per eV and atom at the Fermi level.", "The resistivity times λ is 9.38 × 10⁻¹⁶ Ω m² in the ab plane and 29.8 along c, with a harmonic mean of 12.2."]}, "run_times": {"this_property": ["r²SCAN single point with band energies, 2 runs (8 atoms, 432 k-points): 19 s (bands at 72 k-points) and 22 s (bands at 126 k-points) on 4 vCPUs (AMD EPYC).", "r²SCAN single point with band energies, 3 runs (8 atoms, 432 k-points): from 9 s (bands at 300 k-points) to 13 s (bands at 320 k-points) on 16 vCPUs (AMD EPYC), summing to 34 s.", "BoltzTraP2, band interpolation and Boltzmann transport, 3 runs (8 atoms, 6 bands): from 9 s (126 irreducible k-points) to 10 s (72 irreducible k-points) on 4 vCPUs (Intel Xeon), summing to 28 s.", "Together these used 14 vCPU-minutes."]}}